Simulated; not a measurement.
{"formula": "In2GeTe4", "space_group": "I-4", "property": "Raman spectrum", "method": {"name": "harmonic modes at Γ, from force constants by displacements in r²SCAN+rVV10, and Born charges and Raman tensors by perturbation theory in r²SCAN, with Placzek's formula for a powder's areas at 532 nm and 300 K, off resonance", "program": "The DFT code, with our own scripts for the modes, their symmetries and their areas", "known_error": "In our tests on 40 insulators, half of 110 measured Raman lines were met within 1.4%, and nine in ten within 7%; the line of largest area was the one that is measured strongest in 8 of 10 crystals (whose spectra we took from memory), and no efficiency was set against a measured one."}, "notes": ["Strongest means of largest area. Widths aren't calculated, and a narrow line may stand taller.", "Only a few kinds of bond are examined in naming a mode's motion, so it may also stretch others.", "Stability away from Γ wasn't calculated.", "The values leave out spin–orbit coupling.", "The remaining notes are on the crystal's structure and ground state.", "Without spin–orbit coupling, a narrow gap in r²SCAN+rVV10 of a compound of Sb, Te, Hg or Tl can be too wide as well as too narrow."], "caution": "Some of these results are doubtful; see the notes after them.", "structure": {"cell": {"a": 6.387, "c": 12.404}, "sites": [["In", "2a", 0, 0, 0], ["In", "2c", 0, 0.5, 0.25], ["Ge", "2b", 0, 0, 0.5], ["Te", "8g", 0.2203, 0.7337, 0.8598]], "relaxed_in": "r²SCAN+rVV10", "starting_structure": "a calculated one from the Open Quantum Materials Database"}, "values": {"lines_allowed_by_symmetry": 13, "strongest_line_cm-1": 113, "strongest_line_percent_of_area": 56, "strongest_line_efficiency_1e-9_per_cm_per_sr": 57000, "total_efficiency_1e-9_per_cm_per_sr": 100000, "lines": [{"frequency_cm-1": 23, "symmetry": "E", "area_percent_of_strongest": null, "kinetic_energy_and_motion": "Te 83%"}, {"frequency_cm-1": 50, "symmetry": "B", "area_percent_of_strongest": null, "kinetic_energy_and_motion": "Te 62%, In 23%"}, {"frequency_cm-1": 53, "symmetry": "E", "area_percent_of_strongest": 26, "kinetic_energy_and_motion": "Te 53%, In 46%"}, {"frequency_cm-1": 69, "symmetry": "B", "area_percent_of_strongest": 9, "kinetic_energy_and_motion": "Te 54%, In 42%"}, {"frequency_cm-1": 90, "symmetry": "A", "area_percent_of_strongest": 18, "kinetic_energy_and_motion": "Te 100%"}, {"frequency_cm-1": 113, "symmetry": "A", "area_percent_of_strongest": 100, "kinetic_energy_and_motion": "Te 100%"}, {"frequency_cm-1": 127, "symmetry": "A", "area_percent_of_strongest": 11, "kinetic_energy_and_motion": "Te 100%; stretches In–Te"}, {"frequency_cm-1": 141, "symmetry": "B", "area_percent_of_strongest": 1, "kinetic_energy_and_motion": "Te 57%, In 42%; stretches In–Te"}, {"frequency_cm-1": 144, "symmetry": "E", "area_percent_of_strongest": 4, "kinetic_energy_and_motion": "Ge 71%, Te 20%; stretches Ge–Te"}, {"frequency_cm-1": 156, "symmetry": "B", "area_percent_of_strongest": 1, "kinetic_energy_and_motion": "Te 41%, Ge 37%, In 22%; stretches Ge–Te and In–Te"}, {"frequency_cm-1": 157, "symmetry": "E", "area_percent_of_strongest": 2, "kinetic_energy_and_motion": "In 52%, Te 47%; stretches In–Te"}, {"frequency_cm-1": 163, "symmetry": "E", "area_percent_of_strongest": 4, "kinetic_energy_and_motion": "In 57%, Te 35%; stretches In–Te"}, {"frequency_cm-1": 170, "symmetry": "B", "area_percent_of_strongest": 2, "kinetic_energy_and_motion": "In 42%, Ge 35%, Te 23%; stretches In–Te and Ge–Te"}], "optical_modes_by_where_symmetry_allows_them": {"Raman": "3A", "Raman and infrared": "5B + 5E"}, "mean_electronic_permittivity": 10.83}, "ground_state": {"method": "r²SCAN+rVV10", "program": "dft", "energy_above_hull_meV_per_atom": 111, "magnetic_order": "none"}, "notes_on_the_results": {"notes": ["Its lines under 50 cm⁻¹ aren't counted among the strongest, in the shares or in the efficiencies. They lie close to the laser's own line, and their areas go nearly as the inverse square of an unsure frequency. As calculated, and in percent of the strongest line above 50 cm⁻¹, those areas are 395 at 23 and 11 at 50 cm⁻¹.", "In the vibration at 113 cm⁻¹, with the largest move of an atom taken as 0.1 Å, the first-order changes of length include +0.05 to +0.06 Å for In–Te (2.81 to 2.82 Å long) and −0.08 Å for Ge–Te (2.91 Å long).", "For the three strongest lines above 50 cm⁻¹, the sites with at least 15% of the kinetic energy are: Te (100%) in the A line at 113 cm⁻¹; Te (53%), In1 (29%) and In2 (18%) in the E line at 53 cm⁻¹; Te (100%) in the A line at 90 cm⁻¹. An element's sites are numbered in the structure's order.", "With a least direct gap of only 1.34 eV in r²SCAN+rVV10, the Raman strengths are rough, and in our test a gap of 1.2 eV gave ZnO the wrong strongest line. They grow fast as a gap narrows, so any error in the gap shows in them, and a laser of 2.33 eV that is near the real gap, or above it, gives other strengths, by resonance.", "Polar modes are given at their transverse frequencies, with only the Raman area that is scattered within about 15 cm⁻¹ of those. Their longitudinal and oblique waves scatter at other frequencies, up to 177 cm⁻¹, and are left out of the lines, the total and the shares.", "The remaining notes are on the crystal's structure and ground state.", "In a separate calculation of its elastic constants at 0 K, a strain lowered the structure's energy, so it came out mechanically unstable. These values are for it undistorted."]}, "run_times": {"this_property": ["r²SCAN+rVV10 finite-difference Γ-point phonons with their ground state, 2 runs (7 atoms): 81 s (5×5×5 k-mesh) and 3.5 min (432 k-points) on 16 vCPUs (AMD EPYC).", "r²SCAN DFPT permittivity and Born charges with their ground state (7 atoms, 5×5×5 k-mesh, further k-points of its own for the field's response): 26 s on 16 vCPUs (AMD EPYC).", "r²SCAN DFPT Raman tensors and χ⁽²⁾ with their ground state (7 atoms, 4×4×4 k-mesh, 6×6×6 k-mesh for the density and further k-points of its own for the field's response): 3.0 min on 16 vCPUs (AMD EPYC).", "Together these used 2.2 vCPU-hours."]}}